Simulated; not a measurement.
{"formula": "Cd2At3Br", "space_group": "Pmm2", "property": "spin–orbit splittings at the band edges", "method": {"name": "r²SCAN with spin–orbit coupling", "program": "dft", "known_error": "In our tests on 11 semiconductors with no atom heavier than tellurium, r²SCAN's split-off energies were typically 5% under the measured ones (in Carrier and Wei, arXiv:cond-mat/0403409), while its gaps are usually too narrow, and its spin splittings have had only one test against measurement (Sakano et al., arXiv:1205.3005)."}, "notes": ["The bands, and so the gap, were made self-consistent with spin–orbit coupling, with no atom moved.", "Coordinates of k are in the reciprocal axes of the conventional cell.", "The remaining notes are on the crystal's structure and ground state.", "Nearly all the compounds of At from which the hull is built are copies of like elements' compounds, so a missing competing phase is likelier than usual.", "Spin–orbit coupling, left out unless a result names it, is strong in At. In our r²SCAN tests it raised four astatides' formation energies by 0.2 eV per At atom, lowered KAtF₄'s by as much, and narrowed the astatides' gaps by up to 0.9 eV.", "The gap in r²SCAN+rVV10 is typically 20 to 30% too narrow, by our tests.", "With spin–orbit coupling a gap in r²SCAN+rVV10 is usually too narrow, so it needn't be nearer the real one than the gap without."], "values": {"r²SCAN_gap_without_the_coupling_eV": 1.57, "r²SCAN_gap_with_the_coupling_eV": 0.88, "valence_top_at": "Γ", "conduction_bottom_at": "near k = (0.01, 0, 0)", "valence_spin_splitting_meV": 0, "valence_spin_splitting_coefficient_α_eV_Å": 0.13, "conduction_spin_splitting_meV": 19, "conduction_spin_splitting_coefficient_α_eV_Å": 0.64}, "structure": {"cell": {"a": 4.38, "b": 4.469, "c": 12.452}, "sites": [["Cd", "1a", 0, 0, 0], ["Cd", "1d", 0.5, 0.5, 0.4743], ["At", "1b", 0, 0.5, 0.3247], ["At", "1b", 0, 0.5, 0.8543], ["At", "1c", 0.5, 0, 0.6223], ["Br", "1c", 0.5, 0, 0.12]], "relaxed_in": "r²SCAN+rVV10", "starting_structure": "a guess, made by putting other elements into another crystal's structure, with its cell estimated from like compounds, by learned potentials and a fit to DFT's volumes"}, "ground_state": {"method": "r²SCAN+rVV10", "program": "dft", "energy_above_hull_meV_per_atom": 47, "magnetic_order": "none"}, "notes_on_the_results": {"notes": ["Without the coupling, neither edge is a threefold level that lies clear of the other bands, so no split-off energy is given.", "Spins at the valence edge: the band's two branches lie within 1 meV of each other. Near Γ they part by 2αk, with a linear coefficient α of 0.13 eV Å across [0 0 1] and next to nothing along it. The spins circle round the point at right angles to k, in Rashba's pattern. Their component along any one axis makes up at most 54% of their squared length, with each direction of k weighted by its splitting squared. Rashba's pattern makes up 100% of the spins' squared length, with the same weights.", "Spins at the conduction edge: the band's two branches lie 19 meV apart. The edge lies 0.015 Å⁻¹ from Γ, where time reversal makes them meet, and 4.3 meV lower than the band there. Near Γ they part by 2αk, with a linear coefficient α of 0.64 eV Å across [0 0 1] and next to nothing along it. The spins circle round the point at right angles to k, in Rashba's pattern. Their component along any one axis makes up at most 51% of their squared length, with each direction of k weighted by its splitting squared. Rashba's pattern makes up 100% of the spins' squared length, with the same weights."]}, "run_times": {"this_property": ["r²SCAN single point, 2 runs (6 atoms): 14 s (36 k-points) and 33 s (144 k-points) on 4 vCPUs (Intel Xeon).", "r²SCAN single point with band energies, 2 runs (6 atoms, 36 k-points): 20 s (bands at 21 k-points) and 48 s (bands at 84 k-points) on 4 vCPUs (Intel Xeon).", "r²SCAN+SOC single point with band energies (6 atoms, 36 k-points, with a search for the band edges over many further k-points): 4.8 min on 16 vCPUs (Intel Xeon).", "Together these used 85 vCPU-minutes."]}}